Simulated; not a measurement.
{"formula": "NaLi2PdCl6", "space_group": "P1", "property": "electric field gradients and quadrupole couplings", "method": {"name": "r²SCAN", "program": "dft", "known_error": "In our tests on 74 crystals, none a known magnet or with a U, 83 quadrupole couplings lay typically 10% from the measured ones, but small ones can be far off, and in four salts with nearly degenerate d orbitals Fe's Mössbauer splittings were mostly 1.6 to 3 times too large."}, "notes": ["The gradients are for atoms at rest. Vzz is the tensor's principal value of largest size. A coupling is the size of eQVzz/h, for the isotope's tabulated quadrupole moment Q (Stone, IAEA, INDC(NDS)-0833, 2021). A site's number counts its element's sites in the structure's order.", "The gradients are those of the magnetic state, whose order, uneven filling of the orbitals or slight distortion can give a site a gradient or an asymmetry that the structure's symmetry forbids. Where it makes a site's atoms differ, the largest is given. An NQR line leaves out the hyperfine field of that order, which would split it.", "The remaining notes are on the crystal's structure and ground state.", "r²SCAN can choose the wrong magnetic order, or give one to a crystal that really has none."], "caution": "The crystal's structure or ground state is in some doubt; see the notes after the results.", "values": {"sites": {"Na": {"Vzz_1e21_V_per_m2": -0.5, "asymmetry": 0.4, "isotope": "23Na", "quadrupole_coupling_size_MHz": 1.27, "highest_NQR_line_MHz": 0.65}, "Li1": {"Vzz_1e21_V_per_m2": 0.035, "asymmetry": 0.05, "isotope": "7Li", "quadrupole_coupling_size_MHz": 0.034, "highest_NQR_line_MHz": 0.017}, "Li2": {"Vzz_1e21_V_per_m2": 0.068, "asymmetry": 0.39, "isotope": "7Li", "quadrupole_coupling_size_MHz": 0.066, "highest_NQR_line_MHz": 0.034}, "Pd": {"Vzz_1e21_V_per_m2": null}, "Cl1": {"Vzz_1e21_V_per_m2": 21.1, "asymmetry": 0.26, "Vzz_axis": "towards a neighbouring Pd", "isotope": "35Cl", "quadrupole_coupling_size_MHz": 41.7, "highest_NQR_line_MHz": 21.1}, "Cl2": {"Vzz_1e21_V_per_m2": 10.9, "asymmetry": 0.44, "Vzz_axis": "towards a neighbouring Pd", "isotope": "35Cl", "quadrupole_coupling_size_MHz": 21.6, "highest_NQR_line_MHz": 11.1}, "Cl3": {"Vzz_1e21_V_per_m2": 21.8, "asymmetry": 0.19, "Vzz_axis": "towards a neighbouring Pd", "isotope": "35Cl", "quadrupole_coupling_size_MHz": 43.0, "highest_NQR_line_MHz": 21.6}, "Cl4": {"Vzz_1e21_V_per_m2": 21.0, "asymmetry": 0.23, "Vzz_axis": "towards a neighbouring Pd", "isotope": "35Cl", "quadrupole_coupling_size_MHz": 41.5, "highest_NQR_line_MHz": 20.9}, "Cl5": {"Vzz_1e21_V_per_m2": 11.6, "asymmetry": 0.44, "Vzz_axis": "towards a neighbouring Pd", "isotope": "35Cl", "quadrupole_coupling_size_MHz": 23.0, "highest_NQR_line_MHz": 11.8}, "Cl6": {"Vzz_1e21_V_per_m2": 21.2, "asymmetry": 0.22, "Vzz_axis": "towards a neighbouring Pd", "isotope": "35Cl", "quadrupole_coupling_size_MHz": 41.8, "highest_NQR_line_MHz": 21.1}}}, "structure": {"cell": {"a": 6.345, "b": 6.342, "c": 6.89, "alpha": 65.6, "beta": 62.57, "gamma": 62.5}, "sites": [["Na", "1a", 0, 0, 0], ["Li", "1a", 0.2965, 0.2757, 0.1189], ["Li", "1a", 0.8233, 0.8131, 0.5762], ["Pd", "1a", 0.4871, 0.4897, 0.5396], ["Cl", "1a", 0.0982, 0.4336, 0.7797], ["Cl", "1a", 0.2202, 0.8882, 0.3121], ["Cl", "1a", 0.4351, 0.692, 0.7833], ["Cl", "1a", 0.5627, 0.2477, 0.3155], ["Cl", "1a", 0.6795, 0.0912, 0.8049], ["Cl", "1a", 0.8693, 0.5702, 0.316]], "relaxed_in": "r²SCAN", "starting_structure": "a calculated one from the Alexandria database"}, "ground_state": {"method": "r²SCAN", "program": "dft", "energy_above_hull_meV_per_atom": 48, "magnetic_order": "ferromagnetic", "kind_of_order_is_decided_in_this_method": false}, "notes_on_the_results": {"notes": ["In 10²¹ V/m², Vzz comes out as −9.98 (asymmetry 0.03) at Pd. That isn't given as a value, since it's what is left of large parts that cancel, on which our codes have disagreed.", "By Löwdin's projections, Cl1's p orbital along the axis of Vzz holds 1.60 electrons, and the two across it 1.95 each on average; Cl3's p orbital along the axis of Vzz holds 1.58 electrons, and the two across it 1.95 each on average; Cl6's p orbital along the axis of Vzz holds 1.61 electrons, and the two across it 1.95 each on average. These counts move charge from anions to cations, so they compare only between sites with like neighbours, and to about 0.03 electron. In our tests such counts followed large changes of a gradient, but not always those of about 10%.", "The remaining notes are on the crystal's structure and ground state.", "The magnetic order is undecided, since the lowest states are too close to rank with confidence.", "The gap depends on the order: in r²SCAN and on the same k-points, another state, with opposed spins and no net moment, has a gap that is 0.07 eV wider.", "Without a U, the gap in r²SCAN of a compound with moments on an open d shell can be several times too narrow."]}, "run_times": {"this_property": ["r²SCAN single point with electric field gradients (10 atoms, 216 k-points, spin-polarised): 41 s on 16 vCPUs (Intel Xeon).", "r²SCAN single point (10 atoms, 216 k-points, spin-polarised): 63 s on 16 vCPUs (Intel Xeon).", "Together these used 28 vCPU-minutes."]}}